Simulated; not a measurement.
{"material": "amorphous Al₀.₇Ga₀.₃O₁.₅ on Ge", "family": "amorphous insulators on silicon, germanium and other cubic channels", "design": {"channel": "Ge", "host": "Al", "guest": "Ga", "share": 0.3, "nitrogen": 0}, "what": "one cell of amorphous Al₀.₇Ga₀.₃O₁.₅", "formula": "Al35Ga15O75", "method": "Quenched from the melt with the learned potential PET-MAD, which also gave the vibrations, and relaxed with its cell in r²SCAN (our DFT code). The gap with vibrations is from one snapshot, so its difference from the gap at rest is noisy. A gap is at Γ. It passes over one filled level for every 20 anions, and up to as many empty ones that are spread over fewer than ten atoms. Our DFT code is version 0.2.0, and VASP is version 6.6.1, in our patched build r10. PET-MAD gives forces in two ways, as the gradient of its energy and by a quicker direct prediction, which needn't agree with it. This cell was quenched with the gradient, and the glasses in the method's own check against measurements with the direct forces. The optical permittivity is from r²SCAN in VASP.", "check_against_measurements": {"summary": "This method failed its check, against internal photoemission from one group on 12 channels and photoemission from seven groups on silicon. Between channels, a change in the insulator's conduction edge over the channel's valence edge was 0.68 eV off (root mean square), where 0.5 was allowed and predicting no change gives 0.70. A change of insulator was 0.69 eV off for electrons, against 0.64, and 0.87 for holes, against 0.92. Without silica, both were about twice as far off as predicting no change. Against internal photoemission, the conduction edges of insulators other than silica lay 0.5 eV too low on silicon, on average, and 0.5 eV too high on germanium. Barriers for holes were 0.7 eV too high on average, and Al₂O₃'s and HfO₂'s on silicon 0.9 to 2.3 eV too high. Nine of the alloy channels weren't compared, SiGe among them. The channel's gap, which the barrier for electrons subtracts, is unchecked, as are the density, the permittivity and the bonds.", "properties": {}}, "caveats": ["By our own rule, a cell is partly crystallised if its cations' strongest Bragg peak is over half a perfect crystal's. Glassy ones have 0.15 to 0.4 of it, and some lie between.", "The hybrid's gaps of these glasses can miss those of real films by about 2 eV either way. Silica's is 9.9 eV against a measured 8.9 (Afanas'ev and Stesmans, 2000)."], "quench_ps": 13.8, "partly_crystallised": false, "density_g_cm3": 3.647, "optical_permittivity_zz": 2.887, "gap_ev": {"r2scan": 3.65, "hse06": 4.79, "dielectric_dependent_pbe0": 6.514, "dielectric_dependent_pbe0_with_vibrations": 6.054}, "cations": {"Al": {"anions_around": 4.571, "median_bond_angstrom": 1.812}, "Ga": {"anions_around": 4.533, "median_bond_angstrom": 1.9}}, "largest_force_left_ev_angstrom": 0.016, "structure_from_learned_potential": {"lattice_angstrom": [[11.344, 0.0, 0.0], [0.0, 11.344, 0.0], [0.0, 0.0, 11.344]], "sites_fractional": [["Ga", 0.4477, 0.5714, 0.8001], ["O", 0.0765, 0.1531, 0.4693], ["O", 0.7004, 0.2648, 0.008], ["O", 0.2488, 0.9011, 0.6884], ["O", 0.5215, 0.7532, 0.2509], ["O", 0.1361, 0.9324, 0.1119], ["O", 0.2162, 0.2176, 0.258], ["Ga", 0.9071, 0.7239, 0.3211], ["O", 0.0621, 0.1796, 0.1061], ["O", 0.953, 0.0917, 0.6909], ["O", 0.4305, 0.5118, 0.6433], ["O", 0.679, 0.0283, 0.014], ["O", 0.6557, 0.878, 0.8233], ["O", 0.3523, 0.4587, 0.8881], ["Al", 0.0634, 0.5451, 0.18], ["O", 0.5946, 0.6456, 0.8012], ["Al", 0.8085, 0.1489, 0.7273], ["Al", 0.8261, 0.5079, 0.1737], ["Ga", 0.047, 0.4909, 0.637], ["Ga", 0.7422, 0.9238, 0.4327], ["O", 0.4767, 0.0746, 0.6364], ["Al", 0.9352, 0.524, 0.9233], ["Ga", 0.9552, 0.2633, 0.206], ["Al", 0.4049, 0.7639, 0.3557], ["Al", 0.4428, 0.3308, 0.8559], ["Ga", 0.6253, 0.8771, 0.9793], ["Al", 0.319, 0.4009, 0.6465], ["O", 0.1568, 0.0196, 0.3178], ["O", 0.5354, 0.4273, 0.444], ["Al", 0.5567, 0.9914, 0.7537], ["Al", 0.8217, 0.318, 0.9235], ["Al", 0.4225, 0.2088, 0.0965], ["O", 0.5608, 0.4214, 0.8345], ["O", 0.9152, 0.691, 0.9262], ["Ga", 0.2205, 0.673, 0.6671], ["Ga", 0.4059, 0.35, 0.4042], ["Al", 0.9758, 0.4384, 0.394], ["O", 0.7614, 0.8072, 0.3188], ["O", 0.2549, 0.8759, 0.9263], ["O", 0.97, 0.7474, 0.1675], ["Al", 0.3278, 0.4907, 0.0379], ["O", 0.9008, 0.7148, 0.4862], ["Al", 0.6461, 0.7693, 0.6986], ["O", 0.0585, 0.7027, 0.6563], ["Ga", 0.7909, 0.6137, 0.5733], ["O", 0.4363, 0.9869, 0.8576], ["Al", 0.3548, 0.8558, 0.79], ["O", 0.8183, 0.3561, 0.1705], ["O", 0.3921, 0.628, 0.4288], ["O", 0.6979, 0.2161, 0.3331], ["Al", 0.2524, 0.9081, 0.533], ["Al", 0.2197, 0.3655, 0.2076], ["O", 0.491, 0.8505, 0.6872], ["Al", 0.0523, 0.1925, 0.6175], ["Al", 0.3323, 0.1554, 0.6305], ["O", 0.873, 0.1473, 0.9186], ["O", 0.8018, 0.2967, 0.7729], ["O", 0.2899, 0.0597, 0.5084], ["O", 0.0642, 0.3973, 0.2513], ["Al", 0.7133, 0.2359, 0.1687], ["O", 0.3235, 0.0841, 0.0915], ["O", 0.4728, 0.8676, 0.0464], ["Al", 0.6259, 0.1538, 0.9335], ["Al", 0.36, 0.968, 0.992], ["O", 0.1135, 0.066, 0.8962], ["O", 0.7854, 0.4767, 0.9217], ["O", 0.7912, 0.219, 0.5743], ["O", 0.978, 0.5491, 0.7755], ["Al", 0.6813, 0.5109, 0.8114], ["Al", 0.5121, 0.5597, 0.5159], ["O", 0.9212, 0.2875, 0.3693], ["O", 0.5946, 0.9953, 0.3927], ["O", 0.4032, 0.6192, 0.0597], ["O", 0.2072, 0.5057, 0.6742], ["O", 0.2942, 0.4402, 0.3247], ["Ga", 0.5142, 0.9477, 0.5356], ["O", 0.0825, 0.9287, 0.5506], ["O", 0.8686, 0.0322, 0.4191], ["Al", 0.9501, 0.7219, 0.7754], ["O", 0.2992, 0.2961, 0.529], ["Al", 0.0923, 0.9211, 0.9567], ["O", 0.5577, 0.1808, 0.1681], ["O", 0.3687, 0.2791, 0.7327], ["Ga", 0.1329, 0.8127, 0.2279], ["O", 0.7374, 0.4868, 0.6709], ["O", 0.0344, 0.8617, 0.8165], ["O", 0.9779, 0.3508, 0.938], ["Ga", 0.0972, 0.993, 0.7311], ["O", 0.6624, 0.1087, 0.7867], ["Al", 0.8315, 0.3651, 0.6337], ["O", 0.7048, 0.589, 0.1978], ["O", 0.1808, 0.1401, 0.6884], ["Al", 0.0305, 0.0049, 0.4185], ["O", 0.9482, 0.533, 0.0785], ["O", 0.335, 0.6962, 0.7788], ["Al", 0.8807, 0.7818, 0.0447], ["O", 0.3064, 0.7975, 0.2352], ["O", 0.1869, 0.4867, 0.0984], ["O", 0.1433, 0.6454, 0.2727], ["O", 0.2065, 0.7386, 0.5049], ["O", 0.8385, 0.1336, 0.1661], ["O", 0.3531, 0.346, 0.1081], ["O", 0.6277, 0.6612, 0.5517], ["O", 0.9992, 0.334, 0.6435], ["Al", 0.1761, 0.0817, 0.1707], ["Al", 0.0453, 0.7747, 0.5163], ["O", 0.8066, 0.7221, 0.7026], ["Al", 0.2253, 0.1487, 0.3991], ["Al", 0.8183, 0.1869, 0.4263], ["O", 0.4133, 0.1953, 0.3595], ["Al", 0.8362, 0.0501, 0.0351], ["O", 0.031, 0.8409, 0.3618], ["O", 0.9252, 0.9265, 0.0132], ["O", 0.8821, 0.4745, 0.5212], ["Ga", 0.23, 0.5774, 0.3969], ["O", 0.3926, 0.8703, 0.4625], ["O", 0.6744, 0.9005, 0.5804], ["Ga", 0.0312, 0.196, 0.9426], ["Ga", 0.5568, 0.1379, 0.3294], ["Al", 0.6699, 0.7323, 0.2157], ["O", 0.0986, 0.5062, 0.4725], ["O", 0.92, 0.5548, 0.2964], ["Al", 0.4153, 0.7492, 0.1302], ["O", 0.4782, 0.2095, 0.9473], ["O", 0.7237, 0.793, 0.0776]]}, "structure_after_r2scan": {"lattice_angstrom": [[11.112, 0.126, 0.209], [0.126, 11.192, -0.052], [0.209, -0.052, 11.685]], "sites_fractional": [["Ga", 0.4449, 0.5705, 0.7997], ["O", 0.0816, 0.1554, 0.4673], ["O", 0.7017, 0.2655, 0.0081], ["O", 0.245, 0.8975, 0.6867], ["O", 0.5227, 0.7613, 0.2522], ["O", 0.1422, 0.9329, 0.1114], ["O", 0.2146, 0.2182, 0.2566], ["Ga", 0.9121, 0.7238, 0.3235], ["O", 0.0664, 0.1827, 0.1052], ["O", 0.9491, 0.0897, 0.6855], ["O", 0.4394, 0.5107, 0.6466], ["O", 0.683, 0.0273, 0.0075], ["O", 0.6528, 0.877, 0.824], ["O", 0.3484, 0.4618, 0.8933], ["Al", 0.0569, 0.5563, 0.1815], ["O", 0.5915, 0.6463, 0.8068], ["Al", 0.7987, 0.1476, 0.7102], ["Al", 0.8214, 0.5068, 0.1734], ["Ga", 0.05, 0.491, 0.6378], ["Ga", 0.7451, 0.9226, 0.4328], ["O", 0.4751, 0.0739, 0.6395], ["Al", 0.9394, 0.5214, 0.924], ["Ga", 0.9553, 0.2636, 0.2071], ["Al", 0.4054, 0.7611, 0.3594], ["Al", 0.4397, 0.3292, 0.8564], ["Ga", 0.6298, 0.8742, 0.9773], ["Al", 0.327, 0.4023, 0.6493], ["O", 0.1635, 0.017, 0.3148], ["O", 0.5399, 0.4225, 0.4467], ["Al", 0.5524, 0.9914, 0.7554], ["Al", 0.8264, 0.3131, 0.9167], ["Al", 0.4232, 0.2082, 0.0931], ["O", 0.5616, 0.4162, 0.8321], ["O", 0.9183, 0.69, 0.9265], ["Ga", 0.2189, 0.6795, 0.6631], ["Ga", 0.4071, 0.3511, 0.4068], ["Al", 0.969, 0.439, 0.3917], ["O", 0.7641, 0.8077, 0.316], ["O", 0.2537, 0.8673, 0.9253], ["O", 0.981, 0.7387, 0.1654], ["Al", 0.3309, 0.4951, 0.0412], ["O", 0.8988, 0.7172, 0.4852], ["Al", 0.6446, 0.7667, 0.7033], ["O", 0.0536, 0.7075, 0.653], ["Ga", 0.7918, 0.6139, 0.5741], ["O", 0.4278, 0.986, 0.856], ["Al", 0.3509, 0.8548, 0.7884], ["O", 0.8153, 0.354, 0.1725], ["O", 0.3964, 0.623, 0.429], ["O", 0.6904, 0.2158, 0.3299], ["Al", 0.251, 0.9106, 0.5353], ["Al", 0.22, 0.3704, 0.2114], ["O", 0.4922, 0.8493, 0.6892], ["Al", 0.0512, 0.1912, 0.612], ["Al", 0.3312, 0.1583, 0.6289], ["O", 0.8829, 0.1495, 0.9275], ["O", 0.8029, 0.2909, 0.7698], ["O", 0.293, 0.0611, 0.5079], ["O", 0.0607, 0.4022, 0.2512], ["Al", 0.7112, 0.2345, 0.1663], ["O", 0.3241, 0.0841, 0.0877], ["O", 0.4726, 0.8681, 0.0463], ["Al", 0.6314, 0.1548, 0.9312], ["Al", 0.3556, 0.9635, 0.99], ["O", 0.1208, 0.0636, 0.8954], ["O", 0.7869, 0.4743, 0.9201], ["O", 0.7822, 0.221, 0.5699], ["O", 0.9842, 0.5503, 0.7772], ["Al", 0.6816, 0.5101, 0.8171], ["Al", 0.5155, 0.5584, 0.5174], ["O", 0.9188, 0.2848, 0.3654], ["O", 0.5936, 0.9926, 0.395], ["O", 0.41, 0.6212, 0.0645], ["O", 0.2108, 0.5099, 0.6657], ["O", 0.2924, 0.438, 0.3293], ["Ga", 0.5155, 0.9457, 0.5392], ["O", 0.0828, 0.9305, 0.5437], ["O", 0.8676, 0.0362, 0.4182], ["Al", 0.9491, 0.722, 0.7771], ["O", 0.3078, 0.2997, 0.5365], ["Al", 0.0945, 0.9185, 0.9577], ["O", 0.5554, 0.1767, 0.1675], ["O", 0.3647, 0.2797, 0.7375], ["Ga", 0.136, 0.817, 0.2306], ["O", 0.7437, 0.4918, 0.6805], ["O", 0.0324, 0.8632, 0.8189], ["O", 0.9853, 0.3528, 0.9287], ["Ga", 0.0931, 0.9961, 0.7375], ["O", 0.6605, 0.1073, 0.7856], ["Al", 0.8275, 0.3659, 0.631], ["O", 0.6949, 0.5889, 0.192], ["O", 0.1768, 0.1412, 0.6871], ["Al", 0.0326, 0.0083, 0.417], ["O", 0.9454, 0.5313, 0.0779], ["O", 0.3299, 0.6952, 0.7739], ["Al", 0.8884, 0.7761, 0.0483], ["O", 0.3066, 0.7961, 0.2429], ["O", 0.1886, 0.4972, 0.1063], ["O", 0.1365, 0.646, 0.2842], ["O", 0.2054, 0.7351, 0.5021], ["O", 0.8371, 0.1285, 0.1655], ["O", 0.3548, 0.3491, 0.1094], ["O", 0.6276, 0.6618, 0.5571], ["O", 0.9944, 0.3363, 0.6354], ["Al", 0.1783, 0.0829, 0.1714], ["Al", 0.0423, 0.7768, 0.5155], ["O", 0.8069, 0.7232, 0.7034], ["Al", 0.2355, 0.1453, 0.3925], ["Al", 0.809, 0.1911, 0.4227], ["O", 0.4058, 0.1931, 0.3594], ["Al", 0.84, 0.0495, 0.0357], ["O", 0.027, 0.8458, 0.3601], ["O", 0.933, 0.9225, 0.0185], ["O", 0.8618, 0.4682, 0.5091], ["Ga", 0.225, 0.5777, 0.4011], ["O", 0.3956, 0.864, 0.4699], ["O", 0.6784, 0.9039, 0.5794], ["Ga", 0.0406, 0.1981, 0.947], ["Ga", 0.5528, 0.1305, 0.3236], ["Al", 0.6731, 0.7364, 0.2149], ["O", 0.088, 0.5059, 0.4747], ["O", 0.9103, 0.5566, 0.2944], ["Al", 0.42, 0.7516, 0.1361], ["O", 0.479, 0.2091, 0.9469], ["O", 0.7281, 0.7952, 0.0795]]}, "run_times": ["r²SCAN and HSE06 on the channel's crystal in our DFT code (8 atoms): 44 s on 16 vCPUs (Intel Xeon).", "melt and quench of the insulator on the channel with PET-MAD, 10 runs (254 atoms): 967 to 1,960 s each on 16 vCPUs (AMD EPYC, Intel Xeon).", "r²SCAN relaxation of the stack in our DFT code, 10 runs (254 atoms): 199 to 619 s each on 16 vCPUs (AMD EPYC, Intel Xeon).", "melt, quench and vibrations of the glass with PET-MAD, on its energy's gradient, 6 runs (125 atoms): 5,572 to 5,765 s each on 4 vCPUs (AMD EPYC).", "r²SCAN relaxation of the glass in our DFT code, 6 runs (125 atoms): 160 to 303 s each on 16 vCPUs (AMD EPYC, Intel Xeon).", "levels of the glass in our DFT code, once with HSE06 and twice with dielectric-dependent PBE0, 6 runs (125 atoms): 225 to 389 s each on 16 vCPUs (AMD EPYC, Intel Xeon)."]}